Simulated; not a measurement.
{"what": "Modifying a surface, as before an etch: added HF, on a rearranged form of fluorinated monoclinic ZrO₂(-111), with F", "coverage": "4 HF molecules in the cell, which is 3.0 per nm², or 4/3 for each (1×1) cell of the unreconstructed face", "series": "The coverage changes, through 1, 2, 4, 6 and 8 in the cell.", "method": "Plane-wave PAW DFT in our DFT code, with a smooth cutoff centred on 570 eV, a Γ-centred 2×2 mesh, a dipole correction, and Gaussian smearing of 0.02 eV, extrapolated to zero. Slabs and gases were relaxed in r²SCAN+rVV10. RPBE, rev-vdW-DF2 and HSE06 are single points on the r²SCAN+rVV10 structures and lattice, and of those only rev-vdW-DF2 has dispersion. The cell keeps the untreated lattice, so a modified layer can be strained. Energies have no zero-point, thermal or spin–orbit terms, and none is a barrier. Each slab's energy had a search for lower electronic states, spin-polarised ones included (a lighter one in HSE06). Each gas is the lowest of a few shapes, in each functional's own lowest spin, which needn't be the measured ground state.", "starting_surface": "Zr₃₆F₄₈O₄₈, over 133.1 Å². The slab was cut from the bulk crystal, with 3 trilayers, of which the lowest is held. Some of the top layer's O were each exchanged for two F, at places that were sought with the learned potential PET-MAD and ranked in r²SCAN+rVV10. That layer is an oxyfluoride, with about a quarter of the F below the surface. Its back has the same ending, which is held too. All that, and any count in its name, describes the surface as it was first made. A further search with nothing added, on learned potentials and then in DFT, found a rearranged form, which is the start here. Its energy against the first, in eV a cell, is -1.83 in r²SCAN+rVV10, -3.66 in RPBE and -2.19 in rev-vdW-DF2. Back bonds broken: 12 Zr–O and 12 Zr–F. New ones: 8 Zr–F and 9 Zr–O. Some F has gone into the slab, down to 2.4 Å under the first form's top cation. Atoms other than H, N, O, S and halogens that lie over 1.2 Å from the first places that they best match: 1 Zr (up to 2.0 Å; 1 lifted, by up to 1.9). Its top, from which heights count, lies 1.7 Å above the first form's. A real surface needn't have this form.", "search": "Basin hopping with short anneals, on the learned potentials PET-MAD-XS and PET-MAD-S (1.6), which have no spin, tried 6,518 structures, with the added atoms on the surface, in its bonds and beneath it. From the lowest, 200 more were tried on another learned potential. The lowest from a search that began on the surface as it was first made was a start and a candidate too. The lowest structures on like materials and at a neighbouring coverage (after a further search) were also tried here, first on a learned potential. The structure shown was missed by this coverage's own search, and made for this case from another coverage's or a like surface's lowest. The surface's own atoms could move, but none was added or lost. A structure didn't count if a molecule had come off (but for a hydride that hydrogen bonds hold), if two like added atoms had bonded, if one lay among the held atoms, or if it stood over 6 Å above the starting top. DFT calculated 24 of them and relaxed 20, with PET-MAD-S choosing the optimiser's steps. The lowest in this cell needn't be the real surface's form, nor one that it can reach.", "known_errors": "This surface's values haven't been checked against measurements. On elemental metals, r²SCAN+rVV10 overbound 14 measured adatoms by a mean 12% of their bonds (0.41 eV), and RPBE erred by 5%. Against nine measured enthalpies of reactions among main-group gases, the bare electronic energies were off by a mean 2% (0.16 eV) in r²SCAN+rVV10, 8% in RPBE, 5% in rev-vdW-DF2 and 2% in HSE06. Against four of tungsten's fluorides, which also lack spin–orbit coupling, r²SCAN+rVV10 overbound by a mean 7% (0.9 eV). Removal energies haven't been checked against measurements, and aren't etch rates. They can jump by several eV between coverages, with how well the hole heals. Of about 1,600 whose remaining atoms another calculation also reached, a fifth were over 10% lower with the rest in its lowest known form. RPBE's removal energies can be far below the others'. In one test each on Si, TiN and HfO₂, relaxing the slabs in RPBE at its own volume raised them by 1, 5 and 19% (up to 0.65 eV), which closed under a fifth of that difference. A second search, twice as hard and from another seed, ended over 0.05 eV a cell above or below the first in 3 of 78 plain overlayers, and in 33 of 76 rebuilt layers. Those 33 differed by a median 3% of the mean reaction energy (0.04 eV), and four by over 10%. On the same structures and one k-point, VASP differed from our DFT code by a mean 0.7% in both 173 reaction energies (0.01 eV) and 100 removal energies (0.03 eV). Lower structures can still have been missed. A rebuilt layer's shift of levels depends on the structure that its search ended in, which all the methods share. In 76 such layers a second search moved it by a mean 22% (0.24 eV) in r²SCAN+rVV10, and by up to 2 eV, with a change of sign. It moved 78 plain overlayers' shifts by a mean 4%, and seven of those by 0.05 to 0.5 eV.", "lowest_structure_in_r²SCAN+rVV10": "Back bonds broken in the cell: 21 (9 of them to the starting surface's bridging OH, NHₓ or F). Added atoms that lie beneath a neighbour, other than H on N, O or a halogen: 0. Atoms other than H, N, O, S and halogens that lie over 1.2 Å from the starting places that they best match: 3 Zr (up to 3.3 Å; 1 lifted by over 1.5 Å, and at most 2.1). Still whole: 0 of the 4 HF. New bonds among the surface's own atoms: 9 Zr–O and 6 Zr–F. Formed, and still on the surface: 2 H₂O (2 bonded to an atom of the surface).", "reaction_energies_eV (negative is downhill)": [{"reaction": "HF(g) → HF(surface, split or whole)", "mean_from_the_starting_surface": {"r²SCAN+rVV10": -1.31, "RPBE": -1.01, "rev-vdW-DF2": -1.2, "HSE06": -1.19}, "methods_on_its_sign": "they agree", "mean_from_2_to_4_in_the_cell": {"r²SCAN+rVV10": -1.41, "RPBE": -0.89, "rev-vdW-DF2": -1.24, "HSE06": -1.13}}], "taking_off_an_atom": {"about": "The energy to take one atom of the surface into the gas, alone or with ligands from within 5 Å. PET-MAD-S ranked up to 12 unlike atoms that have enough within that reach, mostly with only their own and the nearest others, and DFT relaxed what the easiest of those left behind. That had no further search, so each value is an upper bound on its reaction's energy in this cell. A lone atom was taken from a modified site. Bonds and moves are net changes, since a like atom can drop into the hole. Only these products were tried.", "from_this_surface": [{"leaves_as": "ZrF₄(g)", "its_unpaired_electrons_in_r²SCAN+rVV10": 0, "energy_eV": {"r²SCAN+rVV10": 2.66, "RPBE": 0.77, "rev-vdW-DF2": 2.12, "HSE06": 1.81}, "methods_on_the_sign": "they agree", "bonds_cut": {"Zr–F": 3}, "net_bonds_gained_by_the_rest": {"Zr–F": -1}, "its_ligands": "It had 4 of its 4 ligands already.", "atoms_tried": 2, "largest_move_of_the_rest_Å": 0.83}, {"leaves_as": "H₂O(g)", "its_unpaired_electrons_in_r²SCAN+rVV10": 0, "energy_eV": {"r²SCAN+rVV10": 1.4, "RPBE": 0.46, "rev-vdW-DF2": 1.18, "HSE06": 1.0}, "methods_on_the_sign": "they agree", "bonds_cut": {"Zr–O": 1}, "its_ligands": "It had 2 of its 2 ligands already.", "atoms_tried": 3, "largest_move_of_the_rest_Å": 0.63}]}, "the_modified_layer": {"about": "All in r²SCAN+rVV10, as means over each group. For the surface's own atoms, two numbers are the values before and after the modification. Bonds are judged by distance. A back bond joins two of the starting surface's atoms, other than H and terminal groups, and counts as broken once it's 25% longer or another atom has gone into it. ICOHP (more negative for a stronger covalent bond, and not a bond energy) and the bond order ICOBI come from our DFT code's own, still provisional projection, and compare only between bonds of the same elements. Bader's charges are left out where their basins are in doubt. Löwdin's depend on the projection, and show only trends. The starting surface already has atoms like the added ones, so which count as added, here and in the structure, goes only by matching their places, and differs from the net change. That also counts any contact that has only slipped across our limit for a bond, with hardly a move.", "added_atoms": [{"atoms": "2 F, bonded to 2 Zr", "height_over_those_Å": 0.54, "Bader_charge_e": -0.76, "Löwdin_charge_e": -0.46, "F–Zr": {"length_Å": 2.137, "range_Å": [2.07, 2.18], "ICOHP_eV": -3.6, "ICOBI": 0.39}}, {"atoms": "2 F, bonded to 1 Zr", "height_over_those_Å": 1.05, "Bader_charge_e": -0.69, "Löwdin_charge_e": -0.44, "F–Zr": {"length_Å": 1.919, "range_Å": [1.89, 1.94], "ICOHP_eV": -6.42, "ICOBI": 0.81}}, {"atoms": "4 H, bonded to 1 O", "height_over_those_Å": 0.24, "Bader_charge_e": 0.66, "Löwdin_charge_e": 0.44, "H–O": {"length_Å": 0.978, "ICOHP_eV": -9.13, "ICOBI": 0.73}}], "net_change_in_the_count_of_F_atoms, by_their_bonds_to_atoms_other_than_H": {"F with 2": 8, "F with 3": -5, "F with 4": 1}, "lowest_and_highest_added_atom_over_the_starting_top_Å": [-5.92, 0.38], "mean_distance_to_the_nearest_like_added_atom_Å": {"F": 4.97, "H": 1.58}, "the_surface's_atoms": [{"atoms": "2 lifted O, bonded to 2 H of the added atoms", "rise_Å": 2.33, "Bader_charge_e": [-1.29, -1.25], "change_of_Löwdin_charge_e": 0.06, "back_bonds_an_atom": {"before": 3.0, "kept": 1.0, "broken": 2.0}, "kept_back_bonds": {"to": "Zr", "length_Å": [2.147, 2.233], "ICOHP_eV": [-3.99, -3.33], "ICOBI": [0.51, 0.415]}}, {"atoms": "5 Zr, bonded to 1 F of the added atoms", "rise_Å": 0.23, "Bader_charge_e": [2.72, 2.75], "change_of_Löwdin_charge_e": 0.05, "back_bonds_an_atom": {"before": 6.4, "kept": 5.0, "broken": 1.4, "new": {"F": 0.4}}, "kept_back_bonds": {"to": "F, O", "length_Å": [2.157, 2.154], "ICOHP_eV": [-3.9, -3.94], "ICOBI": [0.484, 0.495]}}, {"atoms": "1 lifted Zr, bonded to 1 F of the added atoms", "rise_Å": 2.13, "Bader_charge_e": [2.72, 2.8], "change_of_Löwdin_charge_e": 0.17, "back_bonds_an_atom": {"before": 6.0, "kept": 2.0, "broken": 4.0, "new": {"F": 1.0}}, "kept_back_bonds": {"to": "O", "length_Å": [2.108, 2.153], "ICOHP_eV": [-4.4, -3.89], "ICOBI": [0.554, 0.494]}}], "broken_back_bonds_in_the_cell": 21}, "levels_eV": {"about": "The edges are the highest filled and lowest empty levels on the mesh, from the vacuum over the top face. The whole slab's are often states of its untreated back, so the upper half's take only levels with a third or more of their weight above about the starting slab's middle, and can jump by 1 eV or more as a level crosses that share. They are a thin slab's, which may be surface states, and aren't the bulk's ionisation energy or electron affinity.", "edges": {"r²SCAN+rVV10": {"before": {"whole_slab": [-9.17, -4.96], "upper_half": [-9.17, -4.47]}, "after": {"whole_slab": [-9.04, -4.56], "upper_half": [-9.04, -4.12]}}, "HSE06": {"before": {"whole_slab": [-10.05, -4.7], "upper_half": [-10.05, -4.17]}, "after": {"whole_slab": [-9.92, -4.28], "upper_half": [-9.92, -3.81]}}}, "rise_of_the_vacuum_level_over_the_held_atoms'_potential": {"r²SCAN+rVV10": -0.37, "RPBE": -0.34, "rev-vdW-DF2": -0.36, "HSE06": -0.38}}, "other_structures": {"others_that_r²SCAN+rVV10_relaxed_to_within_0.01_to_0.2_eV_a_cell": 0, "some_with_other_sites_or_bonds (which needn't be the next lowest)": [{"r²SCAN+rVV10_energy_above_this_one_eV_a_cell": 1.38, "added_atoms": "3 H bonded to 1 F; 2 F bonded to 1 H and 1 Zr; 2 F bonded to 1 Zr; 1 H bonded to 1 O. Broken bonds of the surface's own: 2."}, {"r²SCAN+rVV10_energy_above_this_one_eV_a_cell": 1.49, "added_atoms": "4 H bonded to 1 O; 2 F bonded to 1 Zr; 1 F bonded to 2 Zr; 1 F bonded to 2 Zr, with at least one of those over 0.6 Å above it. Broken bonds of the surface's own: 24. New ones: 20."}, {"r²SCAN+rVV10_energy_above_this_one_eV_a_cell": 1.66, "added_atoms": "4 H bonded to 1 O; 2 F bonded to 1 Zr; 2 F bonded to 2 Zr. Broken bonds of the surface's own: 31. New ones: 20."}]}, "structure": {"about": "Relaxed in r²SCAN+rVV10, in Cartesian Å, and without its 48 deepest atoms.", "cell": [[11.97, 0.0, 0.0], [-4.981, 11.115, 0.0], [0.0, 0.0, 30.0]], "added": ["F 3.24 5.52 14.92", "F 0.91 1.43 14.30", "H 2.21 2.47 13.89", "H 3.68 2.05 13.46", "H 7.46 2.13 13.30", "H 6.33 1.13 12.87", "F 6.57 3.94 10.29", "F -1.21 6.50 8.62"], "others": ["F 6.74 9.89 15.25", "F -2.42 10.19 14.52", "Zr -4.15 10.64 13.90", "O 3.09 2.82 13.62", "F 5.44 3.93 13.25", "Zr 3.77 4.88 13.22", "F -1.29 3.84 13.21", "F 4.69 6.83 13.05", "F 4.68 0.67 12.85", "O 7.24 1.46 12.65", "F 6.07 10.80 12.63", "F -3.95 9.06 12.47", "F 1.79 4.91 12.46", "F 1.95 0.26 12.04", "F 8.37 3.59 12.03", "F 1.10 9.97 11.83", "F 2.12 7.46 11.82", "F 6.81 6.38 11.78", "F 0.39 2.57 11.73", "F -2.35 5.60 11.37", "Zr -1.47 3.64 11.35", "F -1.59 9.28 11.34", "O 4.09 9.13 11.22", "O 3.87 5.43 11.20", "O 9.74 1.69 11.08", "Zr 4.92 7.18 10.99", "Zr -0.57 11.06 10.99", "F 3.49 1.88 10.97", "Zr 5.20 10.82 10.70", "F -0.05 5.03 10.63", "F 6.41 8.85 10.58", "Zr 7.75 2.16 10.57", "F 5.83 1.40 10.51", "Zr 1.93 5.76 10.49", "Zr -3.54 9.51 10.48", "Zr 2.21 9.11 10.32", "Zr 1.56 1.76 10.27", "O 0.21 0.14 10.22", "Zr 7.91 5.62 10.22", "O 8.11 0.08 9.97", "F 0.82 7.58 9.83", "O -3.30 7.56 9.83", "O 2.17 3.76 9.80", "O 8.98 3.76 9.67", "O -2.27 11.03 9.66", "O 3.29 7.29 9.62", "O 0.46 10.18 9.44", "O 6.06 6.44 9.41", "F -0.33 2.71 9.40", "O 5.17 10.33 8.68", "F 4.50 2.88 8.64", "O 7.34 2.01 8.36", "O -3.97 9.45 8.29", "O 1.64 5.69 8.28", "O 2.48 9.30 8.13", "O 1.73 1.85 8.13", "O 8.11 5.61 8.08", "Zr 8.44 0.14 7.83", "Zr 2.75 3.86 7.83", "Zr -2.90 7.59 7.77", "O 9.74 1.74 7.61", "O -1.56 9.13 7.61", "O 4.06 5.41 7.59", "Zr 8.62 3.57 7.55", "Zr 2.95 7.27 7.52", "Zr -2.68 10.97 7.50", "Zr 0.40 9.75 7.41", "Zr 6.02 6.05 7.38", "O 4.26 0.46 7.33", "O -1.38 4.15 7.30", "Zr -0.30 2.33 7.29", "O 4.90 7.86 7.28", "Zr 6.19 9.44 7.13", "Zr 5.58 2.00 7.10", "Zr -0.09 5.71 7.08", "O 6.54 3.99 6.84", "O 0.89 7.71 6.83", "O 0.22 0.31 6.80", "O 6.67 0.23 6.56", "O 7.32 7.64 6.55", "O 1.01 3.91 6.53", "O 3.84 2.91 6.22", "O 4.51 10.38 6.20", "O -1.80 6.66 6.20"]}, "run_times": ["r²SCAN+rVV10 relaxation of the starting surface in our DFT code, with other functionals' single points, 2 runs (132 atoms): 1,147 to 1,765 s each on 16 vCPUs (AMD EPYC, AMD EPYC 9755).", "r²SCAN+rVV10 relaxations of a gas in our DFT code, with other functionals' single points, 3 runs (2 to 5 atoms): 324 to 1,851 s each on 8 vCPUs (AMD EPYC, Intel Xeon).", "relaxations with the treatment undone, on the learned potential PET-MAD-S (1.6): 51 s on 16 vCPUs (AMD EPYC 9755).", "HSE06 single points in our DFT code, from r²SCAN+rVV10's states (132 atoms): 3,235 s on 32 vCPUs (AMD EPYC 9755).", "basin hopping on the learned potentials PET-MAD-XS and PET-MAD-S (1.6), 6 runs (140 atoms): 2,106 to 4,002 s each on 16 vCPUs (AMD EPYC, Intel Xeon).", "random changes to structures, with no calculation: 9 s on 4 vCPUs (AMD EPYC).", "relaxations with a learned potential, and not DFT, 6 runs (140 atoms): 2 to 53 s each on one shared H100.", "r²SCAN+rVV10 relaxations of a coverage's candidates in our DFT code, with other functionals' single points, 3 runs (140 atoms): 1,280 to 4,872 s each on 16 vCPUs (AMD EPYC, AMD EPYC 9755, Intel Xeon 6975P-C).", "r²SCAN+rVV10 relaxations of the surfaces that products leave behind, in our DFT code, with other functionals' single points (137 atoms): 2,525 s on 16 vCPUs (Intel Xeon 6975P-C).", "HSE06 single points in our DFT code, from r²SCAN+rVV10's states (137 atoms): 153 s on one H100."]}